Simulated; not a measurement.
{"formula": "Mg5SeS4", "space_group": "I4/mmm", "property": "point defect", "of": {"defect": "interstitial H"}, "method": {"name": "DD-RSH-CAM supercell at one k-point, with the atoms held where r²SCAN left them after a search in PBEsol, and corrected for its size", "program": "VASP 6.6.1, with our DFT code for the band gap and the permittivities, and pydefect 0.10.1 for the correction", "known_error": "This sort of defect wasn't checked systematically, but donors' levels deeper than 0.1 eV were 0.4 eV from measured ones on average, and anion vacancies' 0.2 eV."}, "notes": ["Charges from +1 to −1 were calculated, in a supercell of 90 atoms whose images lie 11.2 Å apart. There, at one mean-value k-point, away from Γ, VASP relaxed 13 defect structures with PBEsol, and then, with r²SCAN, the best at each charge that the defect held. A relaxation stops, often at its first step in the second functional, once it is predicted to gain under 4 meV more in the first or 8 meV in the second, and that gain is counted. One that runs out of steps may have up to 50 meV left. The size correction (after Kumagai and Oba) uses a static permittivity of 15.5 to 15.9 by axis.", "VASP then ran DD-RSH-CAM on four of the defect's structures and on the perfect cell, with the atoms held. Those are the states that were stable in r²SCAN or might become so, and the hybrid hasn't tested any other charge. The valence-band top is the perfect cell's highest level, moved by r²SCAN's step from its k-point to the true top, and the gap of 4.1 eV is DD-RSH-CAM's by our DFT code. DD-RSH-CAM's share of exact exchange falls from 100% at short range to 20% at long range, which is the inverse of the crystal's electronic permittivity, and is half way between at 0.4 Å.", "Only its likeliest places were calculated, so a lower one may have been missed. Only the nearest neighbours are listed, so longer bonds may be left out.", "The remaining notes are on the crystal's structure and ground state.", "The gap in r²SCAN is typically 20 to 30% too narrow, by our tests."], "caution": "Some of these results are doubtful; see the notes after them.", "structure": {"cell": {"a": 3.722, "c": 26.274}, "sites": [["Mg", "2a", 0, 0, 0], ["Mg", "4e", 0, 0, 0.2003], ["Mg", "4e", 0, 0, 0.3964], ["Se", "2b", 0, 0, 0.5], ["S", "4e", 0, 0, 0.1018], ["S", "4e", 0, 0, 0.2989]], "relaxed_in": "r²SCAN", "starting_structure": "a calculated one from the Alexandria database"}, "values": {"host_band_gap_eV": 4.11, "stable_charges": [1, -1], "transition_levels": [{"charges": "+1/-1", "above_valence_band_eV": 3.11, "below_conduction_band_eV": 1.0}]}, "ground_state": {"method": "r²SCAN", "program": "our DFT code", "energy_above_hull_meV_per_atom": 13, "magnetic_order": "none"}, "notes_on_the_results": {"notes": ["As the Fermi level rises through the gap, the defect's charge goes from +1 to −1. (+1/−1) lies 3.11 eV above the valence-band top and 1.00 eV below the conduction-band bottom. It takes more than one electron at once (negative U), and there the charge 0 lies 0.38 eV higher.", "Counting from the valence-band top, the study from r²SCAN's energies, in HSE06's gap of 3.5 eV, has (+1/0) at 2.48 eV; (0/−1) unsettled at 2.99 eV. That puts (+1/0) 1.03 eV below HSE06's conduction-band bottom. That study's energy at a charge of 0 isn't plain r²SCAN's, whose self-interaction tends to spread a carrier. The trapped electron's energy is taken from its orbital, as calculated in the same structure without that carrier. Not all of that study's levels are settled.", "At a charge of +1, it has 1 S at 1.39 Å. At a charge of −1, it has 4 Mg at 2.00 to 2.04 Å.", "With self-interaction taken out, the study in r²SCAN traps an electron 1.03 eV from the conduction-band bottom, at a charge of 0. Methods can differ by half an eV or more on such a carrier, even on one structure."]}, "run_times": {"this_property": ["Our DFT code, r²SCAN DFPT permittivity and Born charges with their ground state (10 atoms, 49 k-points, further k-points of its own for the field's response): 30 s on 4 vCPUs (AMD EPYC).", "Our DFT code, RPA@r²SCAN dielectric matrix at one q-point with its ground state (10 atoms, 9 k-points, 759 empty bands, 150 eV screening cutoff): 18 s on 16 vCPUs (AMD EPYC).", "Our DFT code, DD-RSH-CAM single point (10 atoms, 25 k-points): 15 s on 16 vCPUs (AMD EPYC).", "Our DFT code, DD-RSH-CAM's screened stand-in single point with band energies (10 atoms, 25 k-points, bands at 4 k-points): 30 s on 16 vCPUs (AMD EPYC).", "Our DFT code, r²SCAN single point (10 atoms, 49 k-points): 6 s on 4 vCPUs (AMD EPYC).", "Our DFT code, HSE06 single point with band energies (10 atoms, 25 k-points, bands at 4 k-points): 22 s on 16 vCPUs (AMD EPYC).", "Our DFT code, r²SCAN single point with band energies (10 atoms, 144 k-points, bands at 4 k-points): 6 s on 4 vCPUs (AMD EPYC).", "Our DFT code, r²SCAN DFPT Γ-point phonons, permittivity and Born charges with their ground state (10 atoms, 49 k-points, further k-points of its own for the field's response): 23 s on 16 vCPUs (Intel Xeon).", "pydefect, finite-size charge corrections, 22 runs: 2 to 5 s each on 4 vCPUs (AMD EPYC), summing to 65 s.", "Its runs, timed or not, include those on the perfect crystal, and the semilocal search for the defect's structures."]}}